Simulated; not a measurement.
{"formula": "Ca3PuO6", "space_group": "R-3", "property": "magnetic ground state among collinear orders", "method": {"name": "r²SCAN+U (U = 1 eV on Pu)", "program": "dft", "known_error": "Our tests don't give its error for the magnetic order of a compound of Np or Pu, and it can choose the wrong order, or give one to a crystal that really has none."}, "notes": ["The moments are spins alone, and a site's is that within a sphere whose radius is about 0.4 of its atom's shortest bond.", "A label such as Pu1 counts that element's sites, in the structure's order.", "The values with spin–orbit coupling rest on a further run, with no atom moved and the spins started along c. All the others leave it out. A small change in an actinide's spin doesn't show that the coupling matters little.", "The moments on plutonium are the spins alone, without the orbital moment, which opposes the spin and is usually as large or larger. The real moments on plutonium, and their order, may be quite different, or they may vanish.", "With spin–orbit coupling a gap in r²SCAN+U is usually too narrow, so it needn't be nearer the real one than the gap without."], "caution": "Some of these results are doubtful; see the notes after them.", "structure": {"cell": {"a": 9.576, "c": 11.348}, "sites": [["Ca", "18f", 0.039, 0.2675, 0.21], ["Pu", "3a", 0, 0, 0], ["Pu", "3b", 0, 0, 0.5], ["O", "18f", 0.0264, 0.1803, 0.8867], ["O", "18f", 0.029, 0.1983, 0.4055]], "relaxed_in": "r²SCAN+U (U = 1 eV on Pu)", "starting_structure": "a calculated one from the Alexandria database"}, "values": {"magnetic_order": "ferromagnetic", "kind_of_order_is_decided_in_this_method": false, "net_moment_μB_per_formula_unit": 2.0, "magnetisation_T": 0.16, "site_moments_μB": {"Pu1": 2.12, "Pu2": 2.14, "O1": -0.08, "O2": -0.08}, "with_spin_orbit": {"sizes_of_spin_moments_μB": {"Pu": 1.96}, "net_spin_moment_μB_per_formula_unit": 1.91}, "without_it_on_the_same_k_points": {"sizes_of_spin_moments_μB": {"Pu": 2.13}, "net_spin_moment_μB_per_formula_unit": 2.0}, "list_of_orders": [{"order": "spins opposed in half of the Pu1–Pu2 pairs at 5.67 Å, half at 5.84 Å and all of the Pu2–Pu2 pairs at 6.70 Å", "energy_meV_per_magnetic_atom": -0.2}, {"order": "spins opposed in none of the Pu1–Pu2 pairs at 5.67 Å, 2/3 at 5.84 Å and 2/3 of the Pu2–Pu2 pairs at 6.70 Å", "energy_meV_per_magnetic_atom": -0.2}, {"order": "spins opposed in half of the Pu1–Pu2 pairs at 5.67 Å, half at 5.84 Å and none of the Pu2–Pu2 pairs at 6.70 Å", "energy_meV_per_magnetic_atom": -0.1}, {"order": "spins opposed in all of the Pu1–Pu2 pairs at 5.67 Å, 1/3 at 5.84 Å and 2/3 of the Pu2–Pu2 pairs at 6.70 Å", "energy_meV_per_magnetic_atom": 0.0}, {"order": "parallel spins", "energy_meV_per_magnetic_atom": 0}]}, "ground_state": {"method": "r²SCAN+U", "program": "dft", "energy_above_hull_meV_per_atom": 0}, "notes_on_the_results": {"notes": ["By their coarse meshes of k-points, the list's energies can be several meV off.", "The lowest orders that were compared lie within 1 meV per magnetic atom of each other, so in this method the crystal would order only below about 10 K, if at all, unless other pairs of spins couple more strongly.", "The magnetic order is undecided, since the lowest states are too close to rank with confidence. One of them has opposed spins and no net moment, and the values are for another.", "No state is clearly lower than this one, of those found from eight collinear starts. The list's distances and energies, per Pu, are from rougher runs with fewer k-points, on the structure relaxed from parallel spins. With the full k-points, and relaxed only where that promised a gain, the best other state (spins opposed in none of the Pu1–Pu2 pairs at 5.67 Å, 2/3 at 5.84 Å and 2/3 of Pu2–Pu2 at 6.70 Å) lies 0.1 meV per Pu lower. That is so slight that parallel spins are shown by convention. The gap depends on the order: in r²SCAN+U and on the same k-points, another state, with opposed spins and no net moment, has a gap that is 0.10 eV wider. The list leaves out further states, from +0.1 up.", "An order of the f orbitals shifts atoms by up to 0.01 Å, which is averaged out in the structure that is given.", "The electrons with a U may settle in several states, and this is the lowest that a search found in this cell. The orbitals with a U have less symmetry than the starting structure, and the atoms were free to follow. A run that starts from free atoms' orbitals, with high parallel spins, ends instead in a metal. That lies 19 meV per atom above the lowest state that a search of the orbitals finds, with both on a starting guess that a learned potential had relaxed and DFT hadn't."]}}